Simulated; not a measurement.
{"formula": "AgCuAl2Te4", "space_group": "I-4", "property": "phonon spectrum", "method": {"name": "harmonic phonons by finite displacements in r²SCAN+rVV10", "program": "The DFT code for the forces and phonopy 4.13 for the interpolation, with our own scripts for the force constants and sums", "known_error": "In our tests of r²SCAN on insulators without moments, the highest optical frequency at Γ, without any longitudinal shift, was typically 1.3% from the measured one (91 crystals) and the entropy at 298 K 1.2% (62), with nine in ten within about 6 and 4%, but one soft polar mode was 30% too low."}, "notes": ["The force constants are from frozen waves at 4 distinct wavevectors, on a superlattice that is at least 12 Å across.", "The LO–TO splitting is from Born charges and ε∞ found by perturbation theory with r²SCAN.", "The optical frequencies at Γ are without the shift of the longitudinal modes.", "The sums over the modes are given whether or not the crystal survives to each temperature, and leave out anharmonicity and thermal expansion.", "An instability between the calculated wavevectors could be missed, as could a weak one to a uniform strain.", "The Debye temperature is that of a Debye spectrum with the same mean frequency, and can lie far from the usual one, which rests on the sound waves.", "The dispersion's lines are in the reciprocal axes of the conventional cell, and run from Γ up to the wave that doubles the primitive cell. A point with * is interpolated, which is least sure for the lowest branches, and can make a real mode imaginary. At ζ = 0 the longitudinal modes have their shift for that direction.", "Wavevectors q are in the reciprocal axes of the conventional cell.", "The values leave out spin–orbit coupling.", "The remaining notes are on the crystal's structure and ground state.", "r²SCAN+rVV10 puts Cu's and Ag's filled d levels too high, so such a compound's gap is typically 0.6 to 1.1 eV too narrow, and can close.", "With spin–orbit coupling a gap in r²SCAN+rVV10 is usually too narrow, so it needn't be nearer the real one than the gap without."], "structure": {"cell": {"a": 6.16, "c": 12.05}, "sites": [["Ag", "2a", 0, 0, 0], ["Cu", "2c", 0, 0.5, 0.25], ["Al", "2b", 0, 0, 0.5], ["Al", "2d", 0, 0.5, 0.75], ["Te", "8g", 0.2372, 0.2445, 0.3692]], "relaxed_in": "r²SCAN+rVV10", "starting_structure": "a calculated one from the Open Quantum Materials Database"}, "values": {"has_imaginary_modes": false, "highest_frequency_cm-1": 335, "optical_frequencies_at_gamma_cm-1": [43, 43, 63, 76, 82, 82, 130, 130, 131, 134, 144, 149, 158, 158, 158, 284, 293, 293, 315, 315, 325], "highest_longitudinal_frequency_at_gamma_cm-1": 331, "frequencies_at_zone_boundary_cm-1": {"q = (1/2, 1/2, 0)": [34, 38, 38, 44, 49, 51, 73, 75, 112, 115, 124, 129, 137, 147, 151, 156, 158, 158, 286, 298, 309, 312, 322, 333], "q = (0, 0, 1)": [35, 35, 48, 50, 50, 61, 65, 65, 98, 100, 132, 132, 144, 144, 147, 157, 157, 158, 286, 286, 302, 330, 334, 334], "q = (1/2, 0, 1/2)": [40, 41, 45, 58, 61, 69, 77, 80, 99, 101, 119, 129, 138, 143, 148, 152, 161, 162, 281, 290, 306, 311, 319, 334]}, "dispersion_cm-1": {"(ζ, 0, 0)": {"ζ = 0": [0, 0, 0, 43, 43, 63, 76, 82, 82, 130, 131, 131, 134, 144, 149, 158, 158, 159, 284, 293, 297, 315, 325, 331], "ζ = 1/4*": [26, 29, 44, 47, 50, 65, 71, 81, 83, 120, 125, 136, 139, 143, 146, 154, 160, 161, 281, 292, 301, 314, 320, 332], "ζ = 1/2*": [39, 43, 44, 54, 67, 69, 73, 79, 92, 111, 116, 131, 135, 145, 148, 152, 162, 162, 281, 290, 306, 311, 319, 334], "ζ = 3/4*": [38, 40, 47, 55, 58, 63, 68, 71, 103, 104, 121, 131, 137, 144, 148, 155, 160, 161, 287, 290, 298, 321, 329, 335], "ζ = 1": [35, 35, 48, 50, 50, 61, 65, 65, 98, 100, 132, 132, 144, 144, 147, 157, 157, 158, 286, 286, 302, 330, 334, 334]}, "(ζ, ζ, 0)": {"ζ = 0": [0, 0, 0, 43, 43, 63, 76, 82, 82, 130, 131, 131, 134, 144, 149, 158, 158, 159, 284, 293, 297, 315, 325, 331], "ζ = 1/8*": [17, 21, 35, 43, 47, 64, 73, 81, 83, 123, 127, 137, 137, 143, 148, 155, 158, 162, 283, 293, 299, 316, 322, 330], "ζ = 1/4*": [30, 38, 42, 45, 64, 65, 70, 76, 82, 119, 124, 135, 140, 142, 148, 155, 158, 162, 282, 294, 303, 316, 321, 328], "ζ = 3/8*": [36, 39, 42, 43, 55, 58, 68, 78, 96, 121, 124, 128, 140, 145, 150, 156, 158, 160, 284, 296, 308, 313, 322, 330], "ζ = 1/2": [34, 38, 38, 44, 49, 51, 73, 75, 112, 115, 124, 129, 137, 147, 151, 156, 158, 158, 286, 298, 309, 312, 322, 333]}, "(0, 0, ζ)": {"ζ = 0": [0, 0, 0, 43, 43, 63, 76, 82, 82, 130, 130, 131, 134, 145, 149, 158, 158, 159, 293, 293, 303, 315, 315, 331], "ζ = 1/4*": [14, 14, 25, 43, 43, 62, 75, 80, 80, 131, 131, 132, 135, 140, 151, 158, 158, 160, 291, 291, 303, 318, 318, 331], "ζ = 1/2*": [26, 26, 45, 45, 45, 63, 71, 74, 74, 128, 131, 131, 137, 139, 151, 157, 157, 159, 288, 288, 303, 326, 326, 330], "ζ = 3/4*": [34, 34, 48, 48, 48, 63, 68, 68, 80, 115, 131, 131, 141, 142, 149, 157, 157, 159, 287, 287, 302, 330, 332, 332], "ζ = 1": [35, 35, 48, 50, 50, 61, 65, 65, 98, 100, 132, 132, 144, 144, 147, 157, 157, 158, 286, 286, 302, 330, 334, 334]}}, "density_of_states": {"bin_width_cm-1": 20, "percent_of_modes": [0, 7, 13, 13, 3, 6, 12, 16, 5, 0, 0, 0, 0, 0, 9, 8, 8]}, "mean_frequency_cm-1": 152, "mean_frequency_by_element_cm-1": {"Ag": 85, "Cu": 118, "Al": 280, "Te": 113}, "debye_temperature_of_the_mean_frequency_K": 292, "widest_gap_cm-1": 117, "branch_groups": [{"branches": 18, "range_cm-1": [0, 163], "kinetic_energy_percent": {"Te": 63, "Ag": 17, "Cu": 17}}, {"branches": 6, "range_cm-1": [280, 335], "kinetic_energy_percent": {"Al": 88, "Te": 12}}], "zero_point_energy_meV_per_atom": 28.3, "vibrational_free_energy_meV_per_atom": {"50 K": 27, "100 K": 21, "200 K": -4, "298 K": -39, "600 K": -191, "1000 K": -452}, "vibrational_entropy_J_per_K_mol_atoms": {"50 K": 7.0, "100 K": 16.5, "200 K": 30.1, "298 K": 39.2, "600 K": 56.1, "1000 K": 68.7}, "isochoric_heat_capacity_J_per_K_mol_atoms": {"50 K": 10.2, "100 K": 17.0, "200 K": 22.0, "298 K": 23.5, "600 K": 24.6, "1000 K": 24.8}, "isochoric_specific_heat_at_298_K_J_per_g_K": 0.255, "mean_on_site_force_constant_N_per_m": {"Ag": 59, "Cu": 61, "Al": 135, "Te": 128}, "rms_displacement_along_one_axis_at_298_K_Å": {"Ag": 0.152, "Cu": 0.139, "Al": 0.112, "Te": 0.11}, "rms_displacement_along_one_axis_at_0_K_Å": {"Ag": 0.05, "Cu": 0.054, "Al": 0.055, "Te": 0.04}, "rms_displacement_by_axis_at_298_K_Å": {"Ag": {"c": 0.151, "perpendicular to c": 0.152}, "Cu": {"c": 0.14, "perpendicular to c": 0.139}, "Al": {"c": 0.109, "perpendicular to c": 0.113}, "Te": {"c": 0.112, "perpendicular to c": 0.11}}}, "ground_state": {"method": "r²SCAN+rVV10", "program": "dft", "energy_above_hull_meV_per_atom": 7, "magnetic_order": "none"}, "notes_on_the_results": {"notes": ["The zone's boundary is listed only where a wave doubles the cell. The softest mode there has 49% of its kinetic energy on Te and 43% on Ag. Ag moves furthest."]}, "run_times": {"this_property": ["r²SCAN+rVV10 single point (8 atoms, 128 k-points): 23 s on 4 vCPUs (AMD EPYC).", "r²SCAN+rVV10 single point, 58 runs: from 8 s (8 atoms, 128 k-points) to 42 s (16 atoms, 64 k-points) on 16 vCPUs, summing to 18 min.", "r²SCAN DFPT permittivity and Born charges with their ground state (8 atoms, 75 k-points, 6×6×6 k-mesh for the density and further k-points of its own for the field's response): 44 s on 16 vCPUs (AMD EPYC).", "phonopy, phonon spectrum and thermal properties from given force constants (8 atoms): 3 s on 4 vCPUs (AMD EPYC).", "phonopy, phonon density of states from given force constants (8 atoms): 2 s on 4 vCPUs (AMD EPYC).", "phonopy, phonon dispersion from given force constants (8 atoms): 2 s on 4 vCPUs (AMD EPYC).", "Together these used 5.0 vCPU-hours."]}}